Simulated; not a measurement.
{"series": "On surfaces of HfF₄, a metal atom takes 3 H in exchange for the surface's halide", "what_changes": "the face or the site", "about": "These values are gathered from the members' own records, and the series may have further members that aren't given here. A pair of members is compared in the methods that have both. The methods disagree on it if two put it in opposite orders, each by more than any stated margin, and it's otherwise too close to tell if one is within that margin. Signs are counted likewise. A percentage is null where the mean size is within the margin. Agreement between methods doesn't show that they're right.", "quantities": [{"quantity": "the energy to take up the last ligand from its acid, in eV", "methods_and_checks": ["A model of a step in thermal atomic layer etching. Materials and reagents are varied systematically, so this pair needn't be a known or workable etch. Each value is the energy of its equation's right side less the left, so a large positive one is a very unfavourable step. What isn't in square brackets is a gas. Each gas is the one written molecule, though some would condense or form dimers, as those of Al and Ga do strongly. Plane-wave PAW DFT, with no zero-point terms. Learned potentials proposed the structures, r²SCAN+rVV10 converged them, and any other method is a single point on those. RPBE has no dispersion term, so can put a state that dispersion binds, as it does a large adsorbed molecule, far too high. This sort missed our check against the temperatures at which chlorosilanes and TiCl₄ begin to etch fluoride powders, which tests only an order. Over 17 cases, the energy of an atom's whole removal from one flat face in r²SCAN+rVV10 put 28 of 38 like pairs (74%) in the measured order, where the mark was 75% and chance gives 50%. Those cases rest on seven slabs, and no other ligand or sort of surface was tested. With two or more ligands on the atom, one search alone can miss a far lower form. "], "members": [{"member": "HfF₄(-111)", "note": "[Hf with 2 H] + H₂ → [Hf with 3 H] + HF. With 2 H, a form with a ligand on a neighbouring atom may lie lower. With 2 H, 1 H lies under the surface, and no way there was calculated. So that state's energy isn't that of binding on top. With 3 H, a form with a ligand on a neighbouring atom may lie lower. With 3 H, 1 H lies under the surface, and no way there was calculated. So that state's energy isn't that of binding on top. This slab ends otherwise than ZrF₄'s of the same face, with two terminal F on the site for one, so their difference isn't the element's.", "r²SCAN+rVV10": 2.08, "HSE06-D3(BJ)": 1.79, "rev-vdW-DF2": 1.92, "RPBE": 1.66, "ωB97M-V": 1.99}, {"member": "HfF₄(100)", "note": "[Hf with 2 H] + H₂ → [Hf with 3 H] + HF. With 2 H, a form with a ligand on a neighbouring atom may lie lower. With 2 H, 1 H lies under the surface, and no way there was calculated. So that state's energy isn't that of binding on top. With 3 H, a form with a ligand on a neighbouring atom may lie lower. With 3 H, 2 H lie under the surface, and no way there was calculated. So that state's energy isn't that of binding on top.", "r²SCAN+rVV10": 2.26, "HSE06-D3(BJ)": 1.97, "rev-vdW-DF2": 2.07, "RPBE": 1.79, "ωB97M-V": 2.17}, {"member": "HfF₄(100) with one added HfF₄ unit", "note": "[Hf with 2 H] + H₂ → [Hf with 3 H] + HF. It starts from a rebuilt surface, 0.09 eV below the prepared one in r²SCAN+rVV10, in which the Hf atom has 6 F as neighbours. HSE06-D3(BJ), rev-vdW-DF2 and above all RPBE put the prepared surface below the rebuilt one, which shifts their values wherever only one side is rebuilt. With 2 H, a form with a ligand on a neighbouring atom may lie lower. With 2 H, the Hf atom has moved 2.8 Å from its place in the rebuilt surface. With 3 H, a form with a ligand on a neighbouring atom may lie lower. With 3 H, 1 H lies under the surface, and no way there was calculated. So that state's energy isn't that of binding on top. With 3 H, the Hf atom has moved 2.8 Å from its place in the rebuilt surface.", "r²SCAN+rVV10": 1.79, "HSE06-D3(BJ)": 1.43, "rev-vdW-DF2": 1.57, "RPBE": 1.18, "ωB97M-V": 1.69}, {"member": "amorphous HfF₄", "note": "[Hf with 2 H] + H₂ → [Hf with 3 H] + HF. With 2 H, a form with a ligand on a neighbouring atom may lie lower. With 2 H, 1 H lies under the surface, and no way there was calculated. So that state's energy isn't that of binding on top. With 3 H, a form with a ligand on a neighbouring atom may lie lower. With 3 H, 2 H lie under the surface, and no way there was calculated. So that state's energy isn't that of binding on top. With 3 H, 1 of the surface's own F has gone to a new site, and that state's energy includes this, on which the methods can differ much. Its own record lists a doubt.", "r²SCAN+rVV10": 2.08, "HSE06-D3(BJ)": 1.67, "rev-vdW-DF2": 1.86, "RPBE": 1.44, "ωB97M-V": 1.93}], "agreement": {"margin": 0.03, "all methods but RPBE": {"on_each_member's_sign": {"agree": 4, "disagree": 0}, "on_each_pair's_order": {"agree": 5, "disagree": 0, "too_close_to_tell": 1}}, "all methods": {"on_each_member's_sign": {"agree": 4, "disagree": 0}, "on_each_pair's_order": {"agree": 5, "disagree": 0, "too_close_to_tell": 1}}, "HSE06-D3(BJ) against r²SCAN+rVV10": {"on_each_member's_sign": {"agree": 4, "disagree": 0}, "on_each_pair's_order": {"agree": 5, "disagree": 0, "too_close_to_tell": 1}, "mean_difference": -0.338, "mean_absolute_difference_as_percent_of_the_mean_size": 16.4, "mean_absolute_difference_in_changes_between_members_as_percent_of_their_mean_size": 30.5}, "rev-vdW-DF2 against r²SCAN+rVV10": {"on_each_member's_sign": {"agree": 4, "disagree": 0}, "on_each_pair's_order": {"agree": 5, "disagree": 0, "too_close_to_tell": 1}, "mean_difference": -0.198, "mean_absolute_difference_as_percent_of_the_mean_size": 9.6, "mean_absolute_difference_in_changes_between_members_as_percent_of_their_mean_size": 14.9}, "ωB97M-V against r²SCAN+rVV10": {"on_each_member's_sign": {"agree": 4, "disagree": 0}, "on_each_pair's_order": {"agree": 5, "disagree": 0, "too_close_to_tell": 1}, "mean_difference": -0.108, "mean_absolute_difference_as_percent_of_the_mean_size": 5.2, "mean_absolute_difference_in_changes_between_members_as_percent_of_their_mean_size": 13.5}, "RPBE against r²SCAN+rVV10": {"on_each_member's_sign": {"agree": 4, "disagree": 0}, "on_each_pair's_order": {"agree": 5, "disagree": 0, "too_close_to_tell": 1}, "mean_difference": -0.535, "mean_absolute_difference_as_percent_of_the_mean_size": 26.1, "mean_absolute_difference_in_changes_between_members_as_percent_of_their_mean_size": 56.7}}}, {"quantity": "the energy for the atom to leave with its ligands, in eV", "methods_and_checks": ["A model of a step in thermal atomic layer etching. Materials and reagents are varied systematically, so this pair needn't be a known or workable etch. Each value is the energy of its equation's right side less the left, so a large positive one is a very unfavourable step. What isn't in square brackets is a gas. Each gas is the one written molecule, though some would condense or form dimers, as those of Al and Ga do strongly. Plane-wave PAW DFT, with no zero-point terms. Learned potentials proposed the structures, r²SCAN+rVV10 converged them, and any other method is a single point on those. RPBE has no dispersion term, so can put a state that dispersion binds, as it does a large adsorbed molecule, far too high. This sort missed our check against the temperatures at which chlorosilanes and TiCl₄ begin to etch fluoride powders, which tests only an order. Over 17 cases, the energy of an atom's whole removal from one flat face in r²SCAN+rVV10 put 28 of 38 like pairs (74%) in the measured order, where the mark was 75% and chance gives 50%. Those cases rest on seven slabs, and no other ligand or sort of surface was tested. With two or more ligands on the atom, one search alone can miss a far lower form. "], "members": [{"member": "HfF₄(-111)", "note": "[Hf with 3 H] → [vacancy] + HfH₃F. With 3 H, a form with a ligand on a neighbouring atom may lie lower. With 3 H, 1 H lies under the surface, and no way there was calculated. So that state's energy isn't that of binding on top. This slab ends otherwise than ZrF₄'s of the same face, with two terminal F on the site for one, so their difference isn't the element's.", "r²SCAN+rVV10": 3.6, "HSE06-D3(BJ)": 3.57, "rev-vdW-DF2": 3.22, "RPBE": 2.26, "ωB97M-V": 3.36}, {"member": "HfF₄(100)", "note": "[Hf with 3 H] → [vacancy] + HfH₃F. With 3 H, a form with a ligand on a neighbouring atom may lie lower. With 3 H, 2 H lie under the surface, and no way there was calculated. So that state's energy isn't that of binding on top.", "r²SCAN+rVV10": 3.83, "HSE06-D3(BJ)": 3.62, "rev-vdW-DF2": 3.2, "RPBE": 1.69, "ωB97M-V": 3.75}, {"member": "HfF₄(100) with one added HfF₄ unit", "note": "[Hf with 3 H] → [vacancy] + HfH₃F. It starts from a rebuilt surface, 0.09 eV below the prepared one in r²SCAN+rVV10, in which the Hf atom has 6 F as neighbours. HSE06-D3(BJ), rev-vdW-DF2 and above all RPBE put the prepared surface below the rebuilt one, which shifts their values wherever only one side is rebuilt. With 3 H, a form with a ligand on a neighbouring atom may lie lower. With 3 H, 1 H lies under the surface, and no way there was calculated. So that state's energy isn't that of binding on top. With 3 H, the Hf atom has moved 2.8 Å from its place in the rebuilt surface.", "r²SCAN+rVV10": 3.26, "HSE06-D3(BJ)": 3.08, "rev-vdW-DF2": 2.78, "RPBE": 1.53, "ωB97M-V": 3.07}, {"member": "amorphous HfF₄", "note": "[Hf with 3 H] → [vacancy] + HfH₃F. With 3 H, a form with a ligand on a neighbouring atom may lie lower. With 3 H, 2 H lie under the surface, and no way there was calculated. So that state's energy isn't that of binding on top. With 3 H, 1 of the surface's own F has gone to a new site, and that state's energy includes this, on which the methods can differ much. Its own record lists a doubt.", "r²SCAN+rVV10": 3.63, "HSE06-D3(BJ)": 3.75, "rev-vdW-DF2": 3.28, "RPBE": 2.36, "ωB97M-V": 3.56}], "agreement": {"margin": 0.03, "all methods but RPBE": {"on_each_member's_sign": {"agree": 4, "disagree": 0}, "on_each_pair's_order": {"agree": 3, "disagree": 1, "too_close_to_tell": 2}}, "all methods": {"on_each_member's_sign": {"agree": 4, "disagree": 0}, "on_each_pair's_order": {"agree": 3, "disagree": 2, "too_close_to_tell": 1}}, "HSE06-D3(BJ) against r²SCAN+rVV10": {"on_each_member's_sign": {"agree": 4, "disagree": 0}, "on_each_pair's_order": {"agree": 4, "disagree": 1, "too_close_to_tell": 1}, "mean_difference": -0.075, "mean_absolute_difference_as_percent_of_the_mean_size": 3.8, "mean_absolute_difference_in_changes_between_members_as_percent_of_their_mean_size": 65.5}, "rev-vdW-DF2 against r²SCAN+rVV10": {"on_each_member's_sign": {"agree": 4, "disagree": 0}, "on_each_pair's_order": {"agree": 3, "disagree": 1, "too_close_to_tell": 2}, "mean_difference": -0.46, "mean_absolute_difference_as_percent_of_the_mean_size": 12.8, "mean_absolute_difference_in_changes_between_members_as_percent_of_their_mean_size": 54.0}, "ωB97M-V against r²SCAN+rVV10": {"on_each_member's_sign": {"agree": 4, "disagree": 0}, "on_each_pair's_order": {"agree": 5, "disagree": 0, "too_close_to_tell": 1}, "mean_difference": -0.145, "mean_absolute_difference_as_percent_of_the_mean_size": 4.1, "mean_absolute_difference_in_changes_between_members_as_percent_of_their_mean_size": 35.6}, "RPBE against r²SCAN+rVV10": {"on_each_member's_sign": {"agree": 4, "disagree": 0}, "on_each_pair's_order": {"agree": 3, "disagree": 2, "too_close_to_tell": 1}, "mean_difference": -1.62, "mean_absolute_difference_as_percent_of_the_mean_size": 45.3, "mean_absolute_difference_in_changes_between_members_as_percent_of_their_mean_size": 172.4}}}, {"quantity": "the energy of the whole removal from this site, in eV", "methods_and_checks": ["A model of a step in thermal atomic layer etching. Materials and reagents are varied systematically, so this pair needn't be a known or workable etch. Each value is the energy of its equation's right side less the left, so a large positive one is a very unfavourable step. What isn't in square brackets is a gas. Each gas is the one written molecule, though some would condense or form dimers, as those of Al and Ga do strongly. Plane-wave PAW DFT, with no zero-point terms. Learned potentials proposed the structures, r²SCAN+rVV10 converged them, and any other method is a single point on those. RPBE has no dispersion term, so can put a state that dispersion binds, as it does a large adsorbed molecule, far too high. This sort missed our check against the temperatures at which chlorosilanes and TiCl₄ begin to etch fluoride powders, which tests only an order. Over 17 cases, the energy of an atom's whole removal from one flat face in r²SCAN+rVV10 put 28 of 38 like pairs (74%) in the measured order, where the mark was 75% and chance gives 50%. Those cases rest on seven slabs, and no other ligand or sort of surface was tested. With two or more ligands on the atom, one search alone can miss a far lower form. "], "members": [{"member": "HfF₄(-111)", "note": "[surface] + 3 H₂ → [vacancy] + HfH₃F + 3 HF. This slab ends otherwise than ZrF₄'s of the same face, with two terminal F on the site for one, so their difference isn't the element's.", "r²SCAN+rVV10": 9.95, "HSE06-D3(BJ)": 9.18, "rev-vdW-DF2": 9.17, "RPBE": 7.64, "ωB97M-V": 9.49}, {"member": "HfF₄(100)", "note": "[surface] + 3 H₂ → [vacancy] + HfH₃F + 3 HF.", "r²SCAN+rVV10": 10.64, "HSE06-D3(BJ)": 9.62, "rev-vdW-DF2": 9.52, "RPBE": 7.29, "ωB97M-V": 10.22}, {"member": "HfF₄(100) with one added HfF₄ unit", "note": "[surface] + 3 H₂ → [vacancy] + HfH₃F + 3 HF. It starts from a rebuilt surface, 0.09 eV below the prepared one in r²SCAN+rVV10, in which the Hf atom has 6 F as neighbours. HSE06-D3(BJ), rev-vdW-DF2 and above all RPBE put the prepared surface below the rebuilt one, which shifts their values wherever only one side is rebuilt.", "r²SCAN+rVV10": 9.21, "HSE06-D3(BJ)": 8.0, "rev-vdW-DF2": 8.09, "RPBE": 5.7, "ωB97M-V": 8.8}, {"member": "amorphous HfF₄", "note": "[surface] + 3 H₂ → [vacancy] + HfH₃F + 3 HF. Its own record lists a doubt.", "r²SCAN+rVV10": 9.99, "HSE06-D3(BJ)": 9.11, "rev-vdW-DF2": 9.05, "RPBE": 7.19, "ωB97M-V": 9.59}], "agreement": {"margin": 0.03, "all methods but RPBE": {"on_each_member's_sign": {"agree": 4, "disagree": 0}, "on_each_pair's_order": {"agree": 5, "disagree": 1}}, "all methods": {"on_each_member's_sign": {"agree": 4, "disagree": 0}, "on_each_pair's_order": {"agree": 4, "disagree": 2}}, "HSE06-D3(BJ) against r²SCAN+rVV10": {"on_each_member's_sign": {"agree": 4, "disagree": 0}, "on_each_pair's_order": {"agree": 5, "disagree": 1}, "mean_difference": -0.97, "mean_absolute_difference_as_percent_of_the_mean_size": 9.8, "mean_absolute_difference_in_changes_between_members_as_percent_of_their_mean_size": 33.7}, "rev-vdW-DF2 against r²SCAN+rVV10": {"on_each_member's_sign": {"agree": 4, "disagree": 0}, "on_each_pair's_order": {"agree": 5, "disagree": 1}, "mean_difference": -0.99, "mean_absolute_difference_as_percent_of_the_mean_size": 10.0, "mean_absolute_difference_in_changes_between_members_as_percent_of_their_mean_size": 27.7}, "ωB97M-V against r²SCAN+rVV10": {"on_each_member's_sign": {"agree": 4, "disagree": 0}, "on_each_pair's_order": {"agree": 6, "disagree": 0}, "mean_difference": -0.422, "mean_absolute_difference_as_percent_of_the_mean_size": 4.2, "mean_absolute_difference_in_changes_between_members_as_percent_of_their_mean_size": 4.4}, "RPBE against r²SCAN+rVV10": {"on_each_member's_sign": {"agree": 4, "disagree": 0}, "on_each_pair's_order": {"agree": 4, "disagree": 2}, "mean_difference": -2.99, "mean_absolute_difference_as_percent_of_the_mean_size": 30.1, "mean_absolute_difference_in_changes_between_members_as_percent_of_their_mean_size": 95.8}}}, {"quantity": "the energy to take up the last ligand from another reagent, in eV", "methods_and_checks": ["A model of a step in thermal atomic layer etching. Materials and reagents are varied systematically, so this pair needn't be a known or workable etch. Each value is the energy of its equation's right side less the left, so a large positive one is a very unfavourable step. What isn't in square brackets is a gas. Each gas is the one written molecule, though some would condense or form dimers, as those of Al and Ga do strongly. Plane-wave PAW DFT, with no zero-point terms. Learned potentials proposed the structures, r²SCAN+rVV10 converged them, and any other method is a single point on those. RPBE has no dispersion term, so can put a state that dispersion binds, as it does a large adsorbed molecule, far too high. This sort missed our check against the temperatures at which chlorosilanes and TiCl₄ begin to etch fluoride powders, which tests only an order. Over 17 cases, the energy of an atom's whole removal from one flat face in r²SCAN+rVV10 put 28 of 38 like pairs (74%) in the measured order, where the mark was 75% and chance gives 50%. Those cases rest on seven slabs, and no other ligand or sort of surface was tested. With two or more ligands on the atom, one search alone can miss a far lower form. "], "members": [{"member": "HfF₄(-111)", "note": "[Hf with 2 H] + SiH₄ → [Hf with 3 H] + SiH₃F. With 2 H, a form with a ligand on a neighbouring atom may lie lower. With 2 H, 1 H lies under the surface, and no way there was calculated. So that state's energy isn't that of binding on top. With 3 H, a form with a ligand on a neighbouring atom may lie lower. With 3 H, 1 H lies under the surface, and no way there was calculated. So that state's energy isn't that of binding on top. This slab ends otherwise than ZrF₄'s of the same face, with two terminal F on the site for one, so their difference isn't the element's.", "r²SCAN+rVV10": 0.92, "HSE06-D3(BJ)": 0.79, "rev-vdW-DF2": 0.82, "RPBE": 0.69, "ωB97M-V": 0.88}, {"member": "HfF₄(100)", "note": "[Hf with 2 H] + SiH₄ → [Hf with 3 H] + SiH₃F. With 2 H, a form with a ligand on a neighbouring atom may lie lower. With 2 H, 1 H lies under the surface, and no way there was calculated. So that state's energy isn't that of binding on top. With 3 H, a form with a ligand on a neighbouring atom may lie lower. With 3 H, 2 H lie under the surface, and no way there was calculated. So that state's energy isn't that of binding on top.", "r²SCAN+rVV10": 1.1, "HSE06-D3(BJ)": 0.97, "rev-vdW-DF2": 0.97, "RPBE": 0.82, "ωB97M-V": 1.06}, {"member": "HfF₄(100) with one added HfF₄ unit", "note": "[Hf with 2 H] + SiH₄ → [Hf with 3 H] + SiH₃F. It starts from a rebuilt surface, 0.09 eV below the prepared one in r²SCAN+rVV10, in which the Hf atom has 6 F as neighbours. HSE06-D3(BJ), rev-vdW-DF2 and above all RPBE put the prepared surface below the rebuilt one, which shifts their values wherever only one side is rebuilt. With 2 H, a form with a ligand on a neighbouring atom may lie lower. With 2 H, the Hf atom has moved 2.8 Å from its place in the rebuilt surface. With 3 H, a form with a ligand on a neighbouring atom may lie lower. With 3 H, 1 H lies under the surface, and no way there was calculated. So that state's energy isn't that of binding on top. With 3 H, the Hf atom has moved 2.8 Å from its place in the rebuilt surface.", "r²SCAN+rVV10": 0.64, "HSE06-D3(BJ)": 0.44, "rev-vdW-DF2": 0.47, "RPBE": 0.21, "ωB97M-V": 0.59}, {"member": "amorphous HfF₄", "note": "[Hf with 2 H] + SiH₄ → [Hf with 3 H] + SiH₃F. With 2 H, a form with a ligand on a neighbouring atom may lie lower. With 2 H, 1 H lies under the surface, and no way there was calculated. So that state's energy isn't that of binding on top. With 3 H, a form with a ligand on a neighbouring atom may lie lower. With 3 H, 2 H lie under the surface, and no way there was calculated. So that state's energy isn't that of binding on top. With 3 H, 1 of the surface's own F has gone to a new site, and that state's energy includes this, on which the methods can differ much. Its own record lists a doubt.", "r²SCAN+rVV10": 0.93, "HSE06-D3(BJ)": 0.67, "rev-vdW-DF2": 0.76, "RPBE": 0.47, "ωB97M-V": 0.83}], "agreement": {"margin": 0.03, "all methods but RPBE": {"on_each_member's_sign": {"agree": 4, "disagree": 0}, "on_each_pair's_order": {"agree": 5, "disagree": 0, "too_close_to_tell": 1}}, "all methods": {"on_each_member's_sign": {"agree": 4, "disagree": 0}, "on_each_pair's_order": {"agree": 5, "disagree": 0, "too_close_to_tell": 1}}, "HSE06-D3(BJ) against r²SCAN+rVV10": {"on_each_member's_sign": {"agree": 4, "disagree": 0}, "on_each_pair's_order": {"agree": 5, "disagree": 0, "too_close_to_tell": 1}, "mean_difference": -0.18, "mean_absolute_difference_as_percent_of_the_mean_size": 20.1, "mean_absolute_difference_in_changes_between_members_as_percent_of_their_mean_size": 33.1}, "rev-vdW-DF2 against r²SCAN+rVV10": {"on_each_member's_sign": {"agree": 4, "disagree": 0}, "on_each_pair's_order": {"agree": 5, "disagree": 0, "too_close_to_tell": 1}, "mean_difference": -0.143, "mean_absolute_difference_as_percent_of_the_mean_size": 15.9, "mean_absolute_difference_in_changes_between_members_as_percent_of_their_mean_size": 18.0}, "ωB97M-V against r²SCAN+rVV10": {"on_each_member's_sign": {"agree": 4, "disagree": 0}, "on_each_pair's_order": {"agree": 5, "disagree": 0, "too_close_to_tell": 1}, "mean_difference": -0.0575, "mean_absolute_difference_as_percent_of_the_mean_size": 6.4, "mean_absolute_difference_in_changes_between_members_as_percent_of_their_mean_size": 13.7}, "RPBE against r²SCAN+rVV10": {"on_each_member's_sign": {"agree": 4, "disagree": 0}, "on_each_pair's_order": {"agree": 5, "disagree": 0, "too_close_to_tell": 1}, "mean_difference": -0.35, "mean_absolute_difference_as_percent_of_the_mean_size": 39.0, "mean_absolute_difference_in_changes_between_members_as_percent_of_their_mean_size": 60.4}}}, {"quantity": "the energy of the whole removal from this site by that reagent, in eV", "methods_and_checks": ["A model of a step in thermal atomic layer etching. Materials and reagents are varied systematically, so this pair needn't be a known or workable etch. Each value is the energy of its equation's right side less the left, so a large positive one is a very unfavourable step. What isn't in square brackets is a gas. Each gas is the one written molecule, though some would condense or form dimers, as those of Al and Ga do strongly. Plane-wave PAW DFT, with no zero-point terms. Learned potentials proposed the structures, r²SCAN+rVV10 converged them, and any other method is a single point on those. RPBE has no dispersion term, so can put a state that dispersion binds, as it does a large adsorbed molecule, far too high. This sort missed our check against the temperatures at which chlorosilanes and TiCl₄ begin to etch fluoride powders, which tests only an order. Over 17 cases, the energy of an atom's whole removal from one flat face in r²SCAN+rVV10 put 28 of 38 like pairs (74%) in the measured order, where the mark was 75% and chance gives 50%. Those cases rest on seven slabs, and no other ligand or sort of surface was tested. With two or more ligands on the atom, one search alone can miss a far lower form. "], "members": [{"member": "HfF₄(-111)", "note": "[surface] + 3 SiH₄ → [vacancy] + HfH₃F + 3 SiH₃F. This slab ends otherwise than ZrF₄'s of the same face, with two terminal F on the site for one, so their difference isn't the element's.", "r²SCAN+rVV10": 6.48, "HSE06-D3(BJ)": 6.19, "rev-vdW-DF2": 5.87, "RPBE": 4.72, "ωB97M-V": 6.18}, {"member": "HfF₄(100)", "note": "[surface] + 3 SiH₄ → [vacancy] + HfH₃F + 3 SiH₃F.", "r²SCAN+rVV10": 7.17, "HSE06-D3(BJ)": 6.62, "rev-vdW-DF2": 6.21, "RPBE": 4.37, "ωB97M-V": 6.91}, {"member": "HfF₄(100) with one added HfF₄ unit", "note": "[surface] + 3 SiH₄ → [vacancy] + HfH₃F + 3 SiH₃F. It starts from a rebuilt surface, 0.09 eV below the prepared one in r²SCAN+rVV10, in which the Hf atom has 6 F as neighbours. HSE06-D3(BJ), rev-vdW-DF2 and above all RPBE put the prepared surface below the rebuilt one, which shifts their values wherever only one side is rebuilt.", "r²SCAN+rVV10": 5.74, "HSE06-D3(BJ)": 5.0, "rev-vdW-DF2": 4.79, "RPBE": 2.78, "ωB97M-V": 5.49}, {"member": "amorphous HfF₄", "note": "[surface] + 3 SiH₄ → [vacancy] + HfH₃F + 3 SiH₃F. Its own record lists a doubt.", "r²SCAN+rVV10": 6.52, "HSE06-D3(BJ)": 6.12, "rev-vdW-DF2": 5.75, "RPBE": 4.28, "ωB97M-V": 6.28}], "agreement": {"margin": 0.03, "all methods but RPBE": {"on_each_member's_sign": {"agree": 4, "disagree": 0}, "on_each_pair's_order": {"agree": 5, "disagree": 1}}, "all methods": {"on_each_member's_sign": {"agree": 4, "disagree": 0}, "on_each_pair's_order": {"agree": 4, "disagree": 2}}, "HSE06-D3(BJ) against r²SCAN+rVV10": {"on_each_member's_sign": {"agree": 4, "disagree": 0}, "on_each_pair's_order": {"agree": 5, "disagree": 1}, "mean_difference": -0.495, "mean_absolute_difference_as_percent_of_the_mean_size": 7.6, "mean_absolute_difference_in_changes_between_members_as_percent_of_their_mean_size": 34.6}, "rev-vdW-DF2 against r²SCAN+rVV10": {"on_each_member's_sign": {"agree": 4, "disagree": 0}, "on_each_pair's_order": {"agree": 5, "disagree": 1}, "mean_difference": -0.823, "mean_absolute_difference_as_percent_of_the_mean_size": 12.7, "mean_absolute_difference_in_changes_between_members_as_percent_of_their_mean_size": 28.4}, "ωB97M-V against r²SCAN+rVV10": {"on_each_member's_sign": {"agree": 4, "disagree": 0}, "on_each_pair's_order": {"agree": 6, "disagree": 0}, "mean_difference": -0.262, "mean_absolute_difference_as_percent_of_the_mean_size": 4.1, "mean_absolute_difference_in_changes_between_members_as_percent_of_their_mean_size": 4.4}, "RPBE against r²SCAN+rVV10": {"on_each_member's_sign": {"agree": 4, "disagree": 0}, "on_each_pair's_order": {"agree": 4, "disagree": 2}, "mean_difference": -2.44, "mean_absolute_difference_as_percent_of_the_mean_size": 37.7, "mean_absolute_difference_in_changes_between_members_as_percent_of_their_mean_size": 96.1}}}]}